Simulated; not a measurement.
{"formula": "Au3AsS3", "space_group": "R3c", "property": "band gap under pressure", "method": {"name": "r²SCAN, from cells of slightly less and more volume with the shape and atoms relaxed, at 0 K", "program": "dft", "known_error": "In our tests of r²SCAN on nine mostly stiff crystals without moments, the gap's dE/d ln V was on average 1.0 eV from the measured one and its dE/dP 7 meV per GPa, though a soft crystal's error per GPa can be many times that."}, "notes": ["The slopes leave out spin–orbit coupling, which can change them.", "The remaining notes are on the crystal's structure and ground state.", "The gap in r²SCAN is typically 20 to 30% too narrow, by our tests."], "caution": "Some of these results are doubtful; see the notes after them.", "structure": {"cell": {"a": 10.879, "c": 9.099}, "sites": [["Au", "18b", 0.0421, 0.4485, 0], ["As", "6a", 0, 0, 0.1219], ["S", "18b", 0.2104, 0.0899, 0.4914]], "relaxed_in": "r²SCAN", "starting_structure": "a guess, made by putting other elements into another crystal's structure, and relaxing or resizing it with learned potentials"}, "values": {"gap_slope_with_pressure_meV_per_GPa": -52.9, "gap_slope_with_log_volume_eV": 1.85, "least_direct_gap_slope_with_log_volume_eV": 0.76, "hydrostatic_bulk_modulus_GPa": 35.0}, "ground_state": {"method": "r²SCAN", "program": "dft", "energy_above_hull_meV_per_atom": 25, "band_gap_eV": 1.82, "band_gap_with_spin_orbit_eV": 1.75, "magnetic_order": "none"}, "notes_on_the_results": {"notes": ["With 2% less and more volume (steps of 0.02 in ln V), and the shape and atoms relaxed, the pressure changes by +0.73 and −0.67 GPa, which is a bulk modulus of 35.0 GPa. Each 1% of volume changes a by 0.32% and c by 0.36%.", "The r²SCAN gap changes by −40 meV when squeezed and by +34 meV when stretched, so dE/d ln V is 1.85 eV and dE/dP is −52.9 meV per GPa.", "The least direct gap changes by −17 meV when squeezed and by +13 meV when stretched, so its dE/d ln V is 0.76 eV and its dE/dP is −21.8 meV per GPa.", "A slope of under 1 eV in the volume is within the method's error, so even its sign is unsure.", "The remaining notes are on the crystal's structure and ground state.", "Learned potentials relaxed some other structures of this formula and put them higher, and DFT didn't calculate them, so one may still be lower."]}, "run_times": {"this_property": ["r²SCAN relaxation in a fixed cell, 5 runs (14 atoms, 144 k-points): from 12 s (3 steps) to 29 s (4 steps) on 16 vCPUs, summing to 1.7 min.", "r²SCAN single point with band energies, 3 runs (14 atoms, 54 k-points): from 22 s (bands at 15 k-points) to 27 s (bands at 25 k-points) on 4 vCPUs (AMD EPYC), summing to 76 s.", "Together these used 33 vCPU-minutes."]}}